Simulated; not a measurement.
{"formula": "SnN2Se2", "space_group": "C2/m", "property": "a calculation that gave no result", "of": {"calculation": "the phonons' Boltzmann equation", "settings": {"functional": "r2SCAN", "temperature": 300, "grain": 100}}, "method": {"name": "the phonons' Boltzmann equation, for the crystal as relaxed in r²SCAN+rVV10", "program": "dft"}, "caution": "The crystal's structure or ground state is in some doubt; see the notes after the results.", "structure": {"cell": {"a": 6.612, "b": 3.814, "c": 9.873, "beta": 97.88}, "sites": [["Sn", "2a", 0, 0, 0], ["N", "4i", 0.0544, 0, 0.463], ["Se", "4i", 0.3662, 0, 0.1611]], "relaxed_in": "r²SCAN+rVV10", "starting_structure": "a calculated one from the Alexandria database"}, "ground_state": {"method": "r²SCAN+rVV10", "program": "dft", "energy_above_hull_meV_per_atom": 16, "magnetic_order": "none"}, "notes_on_the_results": {"notes": ["The conductivity isn't settled, since the fitted force constants miss the harmonic forces by 22.8%, where the limit is 5%. That is a failure of the fit, which can come of displacing a loosely held atom too far, and isn't a finding about the crystal.", "The remaining notes are on the crystal's structure and ground state.", "At its size, the gap in r²SCAN+rVV10 is typically 20 to 40% too narrow, by our tests, and can be under half the real one."]}, "run_times": {"this_calculation": ["Drawing of randomly displaced supercells: 1 s on 4 vCPUs (AMD EPYC).", "r²SCAN+rVV10 single point, 94 runs: from 7 s (20 atoms, 20 k-points) to 23 s (30 atoms, 36 k-points) on 16 vCPUs, summing to 16 min.", "r²SCAN+rVV10 single point, 128 runs: from 17 s (20 atoms, 15 k-points) to 27 s (25 atoms, 12 k-points) on 4 vCPUs (AMD EPYC), summing to 45 min.", "r²SCAN DFPT permittivity and Born charges with their ground state (5 atoms, 192 k-points, 720-point k-mesh for the density and further k-points of its own for the field's response): 48 s on 16 vCPUs (AMD EPYC).", "phono3py, harmonic phonons, after a fit of force constants to given forces (5 atoms, 2,618 q-points): 63 s on 16 vCPUs (AMD EPYC).", "Together these used 7.7 vCPU-hours."]}}